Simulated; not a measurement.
{"compound": "Ru(C16H36Si4)(CO)3", "formula": "C19H36O3RuSi4", "g_per_mol": 525.9, "ligands_with_charges_guessed_from_their_bond_lengths": {"C16H36Si4": "C[Si](C)(C)C1=C([Si](C)(C)C)C([Si](C)(C)C)=C1[Si](C)(C)C, bound by 4 C", "CO": "[C-]#[O+], bound by 1 C"}, "crystal": "The start is a measured structure (Takanashi et al., 2009, doi:10.1021/om801128h; COD 4083447). As it's used here, it's in P2_1/c and is made of molecules, with 4 C19H36O3RuSi4 in a primitive cell.", "method": "Plane-wave PAW DFT in VASP 6.6.1, at 520 eV, without spin–orbit coupling. rev-vdW-DF2 relaxed the crystal, with its cell and in its starting symmetry unless a mode at Γ proved clearly unstable, and the free molecule. r²SCAN-D4, r²SCAN+rVV10 and, in all but the dearest crystals, PBE0-D4 are single points on those structures. The compound is taken to stay this crystal and to evaporate whole: melting, other crystal forms, the loss of a ligand and decomposition weren't calculated, so a value doesn't show that it can be sublimed. Each molecule is in a cube that keeps it over 9 Å from its images, with a dipole correction. The crystal's k-mesh is 2×1×1 for its energies, in a primitive cell of 9.5×16.0×17.0 Å, and repeats over at least 10.5 Å for its relaxation. PBE0's exact exchange is cut off at 7 Å in both phases. No larger or smaller molecule was tried in the vapour. Its vibrations weren't calculated, so it has no vapour pressure, and the crystal's stability is untested.", "known_errors": ["In a check against measurements, rev-vdW-DF2 met our marks for enthalpies and temperatures, but missed our mark for changes between like compounds. They're mostly halides, carbonyls, cyclopentadienyls and β-diketonates, with no amide or alkoxide. Some vibrations, single points and gases' shapes were redone after its first scores.", "On 69 measured crystals the enthalpy's mean error was 13% in rev-vdW-DF2, 13% in r²SCAN-D4, 19% in r²SCAN+rVV10 and 11% in PBE0-D4, with biases of +8%, +3%, +17% and +3%. Part of that is the measurements', as two of one compound differ by 13% on average, in the 39 that have several. In rev-vdW-DF2 the change between 92 like pairs was off by 14 kJ/mol (81% of its mean size), with the right sign in 40 of the 53 changes of 10 kJ/mol or more.", "On 29, the kelvins at which a measured pressure is reached were off by 8%, 12%, 8% and 12%, in that order of methods, and the pressures by a mean 1.0, 1.6, 1.0 and 1.7 powers of ten. For the 16 metal-organics, hypothetical packings included, log10 of the calculated pressure over the measured one averaged +1.2, +1.9, +0.1 and +2.4, and 9 M(acac)3's entropies of sublimation were 12 to 20% too high, which r²SCAN+rVV10's high enthalpies offset.", "Hypothetical packings were off by 24% in 25 enthalpies and 15% in 6 temperatures, in rev-vdW-DF2. The worst temperature, ZrBr4's, was off by -44%.", "A second DFT program, our DFT code, repeated 44 early crystals' static energies on the same structures. It differed by a mean 1.5% in r²SCAN+rVV10, but was always lower in rev-vdW-DF2: by 4 to 7% for compounds with carbon, and by up to 18% for halides.", "In small crystals, 680 eV (six tested) or finer grids (five) moved the static energies by 0.6% at most. Another 3 Å on the least vacuum and the mesh's least repeat (eleven) moved them by up to 0.3%, or 2% in SbI3. A larger cell for the vibrations moved six crystals' entropies by up to 1.6%, and their lowest optical modes by up to 7%, but in 39 whose first cell had forces of over 0.04 eV/Å it moved the entropy by up to 6%, and in 17 of those a low mode by 10 to 58%. ", "For a random 30 early molecules of over 35 atoms, a longer search of the gas's shapes, from another seed, gained at most 0.6 kJ/mol (0.3% of the static energy). "], "spin": {"net_unpaired_electrons": "0", "about": "No other spin of the crystal's own molecule was calculated."}, "sublimation": [{"change": "Ru(C16H36Si4)(CO)3, crystal → Ru(C16H36Si4)(CO)3, gas", "static_energy_kJ_per_mol": {"rev-vdW-DF2": 131.4, "r²SCAN-D4": 115.4, "r²SCAN+rVV10": 134.7, "PBE0-D4": 110.5, "range": "24.2 kJ/mol, 20% of their mean size"}, "enthalpy_at_298_K_kJ_per_mol_guessed_as_2RT_less": {"rev-vdW-DF2": 126.4, "r²SCAN-D4": 110.4, "r²SCAN+rVV10": 129.7, "PBE0-D4": 105.5, "range": "24.2 kJ/mol, 21% of their mean size"}}], "parts_of_the_first_static_energy_kJ_per_mol": {"parting_the_rigid_molecules_in_rev-vdW-DF2": 137.4, "their_relaxing_in_the_gas_in_rev-vdW-DF2": -6.0, "the_D4_term_of_r²SCAN-D4": 85.0, "the_D4_term_of_PBE0-D4": 134.7}, "in_rev-vdW-DF2": {"mean_bonds_Å": {"measured": {"Ru–C": 2.075}, "relaxed_crystal": {"Ru–C": 2.076}, "gas": {"Ru–C": 2.077}}, "crystal": {"density_g_per_cm3": 1.355, "short_contacts_between_molecules_Å": {"C···H": 2.82, "O···H": 2.58, "H···H": 2.32}, "space_group": "P2_1/c", "hall_symbol": "-P 2ybc", "cell_Å_and_degrees": [9.462, 16.027, 18.982, 90.0, 116.388, 90.0], "fractional_sites": "Ru 0.7212 0.5246 0.7545; Si 0.1037 0.6107 0.9018; Si 0.6864 0.7277 0.8428; Si 0.9788 0.5761 0.6625; Si 0.5668 0.6959 0.6089; O 0.4151 0.4756 0.6110; O 0.5848 0.4734 0.8679; O 0.9148 0.3658 0.7695; C 0.5328 0.4923 0.6655; C 0.6389 0.4938 0.8261; C 0.8387 0.4248 0.7643; C 0.2126 0.5092 0.9165; C 0.0715 0.6252 0.9921; C 0.2281 0.6995 0.8950; C 0.8318 0.8166 0.8794; C 0.4857 0.7730 0.7802; C 0.6686 0.6712 0.9253; C 0.9963 0.6748 0.6129; C 0.1838 0.5353 0.7241; C 0.8711 0.4920 0.5885; C 0.3622 0.6873 0.6021; C 0.6312 0.8079 0.6140; C 0.5570 0.6411 0.5192; C 0.9137 0.6148 0.8086; C 0.7606 0.6584 0.7858; C 0.8733 0.6046 0.7234; C 0.7219 0.6480 0.7022; H 0.3145 0.5098 0.9753; H 0.2581 0.4975 0.8733; H 0.1372 0.4559 0.9147; H 0.0132 0.6839 0.9938; H 0.1887 0.6246 0.0434; H 0.0036 0.5731 0.9998; H 0.1747 0.7604 0.8959; H 0.2410 0.6966 0.8401; H 0.3471 0.6976 0.9446; H 0.7950 0.8633 0.9106; H 0.8382 0.8482 0.8292; H 0.9518 0.7958 0.9194; H 0.3943 0.7246 0.7548; H 0.4812 0.8131 0.7321; H 0.4541 0.8118 0.8191; H 0.7649 0.6272 0.9571; H 0.5569 0.6361 0.9024; H 0.6662 0.7170 0.9680; H 0.8823 0.7065 0.5802; H 0.0453 0.6611 0.5712; H 0.0759 0.7195 0.6567; H 0.2600 0.5793 0.7697; H 0.2385 0.5233 0.6845; H 0.1826 0.4757 0.7527; H 0.8838 0.4317 0.6188; H 0.9232 0.4849 0.5470; H 0.7447 0.5045 0.5539; H 0.3122 0.7485 0.6049; H 0.3594 0.6482 0.6491; H 0.2833 0.6581 0.5455; H 0.7510 0.8122 0.6183; H 0.6337 0.8386 0.6665; H 0.5517 0.8447 0.5625; H 0.6673 0.6401 0.5133; H 0.5178 0.5762 0.5180; H 0.4664 0.6721 0.4665"}, "gas": {"Ru(C16H36Si4)(CO)3": {"search": "The learned potential OrbMol-v2 relaxed 40 shaken starts, with any groups turned, and no other isomer tried. DFT relaxed the shape that it has in the crystal's start, and the potential's lowest. They ended within 0.3 kJ/mol. One ring was then turned halfway to its next atom and it was relaxed again, which gained under 0.3 kJ/mol, if anything.", "ligand_atoms_at_bonding_distance": "Ru has 7 C", "dipole_D": 3.44, "structure_Å": "Ru -0.945 -0.615 -0.629; Si 2.691 -1.055 -0.994; Si 0.542 -1.587 2.541; Si 0.777 2.504 -1.596; Si -1.133 2.103 1.982; O -0.465 -3.516 -1.501; O -1.986 0.314 -3.371; O -3.681 -1.168 0.656; C -0.672 -2.415 -1.188; C -1.610 -0.034 -2.327; C -2.657 -0.938 0.155; C 2.411 -1.440 -2.814; C 3.180 -2.680 -0.185; C 4.114 0.160 -0.756; C 2.176 -1.221 3.409; C -0.861 -1.341 3.770; C 0.438 -3.394 2.032; C 1.908 3.701 -0.675; C 1.627 2.029 -3.205; C -0.869 3.301 -2.064; C -2.779 1.471 2.633; C 0.089 2.418 3.385; C -1.517 3.772 1.200; C 1.180 -0.257 -0.194; C 0.405 -0.422 1.072; C 0.518 1.041 -0.429; C -0.250 0.900 0.823; H 3.375 -1.663 -3.302; H 1.936 -0.621 -3.368; H 1.772 -2.331 -2.915; H 3.317 -2.615 0.904; H 4.145 -2.993 -0.621; H 2.454 -3.478 -0.400; H 3.928 1.126 -1.248; H 5.051 -0.252 -1.166; H 4.275 0.359 0.316; H 2.322 -1.888 4.274; H 2.198 -0.183 3.778; H 3.039 -1.349 2.737; H -0.902 -0.336 4.213; H -0.716 -2.059 4.594; H -1.840 -1.562 3.315; H 1.159 -3.688 1.259; H -0.572 -3.624 1.658; H 0.619 -4.029 2.916; H 1.493 4.008 0.297; H 2.078 4.612 -1.272; H 2.888 3.237 -0.483; H 2.622 1.581 -3.074; H 1.756 2.953 -3.795; H 1.008 1.345 -3.805; H -1.709 2.904 -1.480; H -1.085 3.102 -3.125; H -0.845 4.393 -1.923; H -2.743 0.460 3.056; H -3.531 1.473 1.828; H -3.136 2.154 3.422; H -0.327 3.138 4.108; H 1.026 2.844 2.988; H 0.351 1.502 3.935; H -0.656 4.256 0.720; H -2.333 3.713 0.466; H -1.857 4.436 2.014"}}}, "run_times": ["r²SCAN single point on a molecule, to choose its spin, in VASP (63 atoms): 93 s on 16 vCPUs (AMD EPYC).", "rev-vdW-DF2 relaxation of a crystal and its cell in VASP (252 atoms): 4,970 s on 32 vCPUs (AMD EPYC).", "single points on a crystal, up to r²SCAN+rVV10, in VASP (252 atoms): 779 s on 32 vCPUs (AMD EPYC).", "single points on a crystal, up to PBE0, in VASP (252 atoms): 2,767 s on 32 vCPUs (Intel Xeon).", "rev-vdW-DF2 single point on a molecule in its crystal's shape, in VASP (63 atoms): 196 s on 16 vCPUs (AMD EPYC).", "a search of a molecule's shapes, with the learned potential OrbMol-v2 (63 atoms): 293 s on 8 vCPUs (Intel Xeon).", "rev-vdW-DF2 relaxation of a molecule in VASP, 3 runs (63 atoms): 2,936 to 6,501 s each on 16 vCPUs (AMD EPYC).", "single points on a molecule, up to r²SCAN+rVV10, in VASP (63 atoms): 831 s on 16 vCPUs (AMD EPYC).", "single points on a molecule, up to PBE0, in VASP (63 atoms): 363 s on 16 vCPUs (AMD EPYC)."]}